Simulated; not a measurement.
{"property": "hyperfine couplings of a paramagnetic defect, as ESR and ENDOR would see them", "host": "crystalline InGaZnO₄, with Ga and Zn ordered in rows", "formula": "InGaZnO4", "defect": "N on a site of O next to Si on a site of Ga", "symbol": "N_O–Si_Ga", "charge": 1, "spin_S": "1/2", "lies_on": "site 3 of O's 4 kinds (2 Ga and 2 Zn at a mean 2.03 Å in the crystal)", "method": "Every coupling is calculated by DFT, and not measured, in the plane-wave PAW program VASP 6.6.1 (a patched build), with the tensors as in Szász, Hornos, Marsman and Gali (Phys. Rev. B 88, 075202). Each is under its method's name: the screened hybrid HSE06; DD-PBE0, an unscreened hybrid with a share of 1/ε∞ = 0.247 of exact exchange (with ε∞ from r²SCAN in our DFT code); the meta-GGA r²SCAN; or the GGA PBEsol. With less exact exchange a trapped carrier tends to spread further. The cell has 168 sites, on r²SCAN's lattice from our DFT code, with the Γ point alone, a cutoff of 405 eV and the PAW files Ga_d_GW, In_d, N, O, Si_GW and Zn_GW. The starting structure and the spin came from an earlier search over sites, shapes and spins, in r²SCAN and HSE06 in our DFT code. HSE06 relaxed it at that spin, aiming at forces under 0.05 eV/Å. Each method was then made self-consistent at that one structure and spin, from HSE06's orbitals. The contact term includes VASP's perturbative term for the core's polarisation at N and O, which VASP finds with a GGA's potential in every method. It leaves out the frozen core's polarisation at Ga, In, Si and Zn. The calculation is scalar-relativistic, with no spin–orbit coupling, and so has no g shift and no orbital term. It has no vibrations either. Nuclear spins, moments and abundances are from EasySpin's table, after Stone (IAEA INDC(NDS)-0658 and 0650). For Zn the quadrupole moment is from Stone's later table (INDC(NDS)-0833).", "lab_check": "For nuclei other than transition-metal guests' own, the method passed its check against 73 measured couplings of 45 centres: HSE06's median error in a coupling's size was 7%, with 65 within 30%. DD-PBE0's was 7%, r²SCAN's 10% and PBEsol's 19%. HSE06's median error in 16 measured quadrupole couplings' sizes was 8%, and 58 of 71 centres had the point group of their source's model. Signs weren't checked, and many of the measured values were read from abstracts or from others' tables. Another 8 measured centres have no finished calculation.", "known_error": "In tests in HSE06 on a few centres, the largest coupling of the atom with the most spin changed by up to 7% in a cell twice as large (5 centres, in SiC, AlN, Si₃N₄ and HfO₂), by up to 3% with a higher cutoff and finer grids (9 centres), and by under 1% when relaxed further (10). In the first two of those tests, weaker couplings changed by up to 11% and 6%. All of those were at the Γ point. For five more centres in smaller cells of InGaZnO₄, In₂O₃ and ZnO, three of them at a mean-value point, the higher cutoff and finer grids changed none by over 4%. In narrower gaps the spin reaches further, and the errors are larger: for Se⁺ in Si, in PBEsol, 512 sites on a mesh changed the nearest Si's coupling by about 20%, and a weaker one by over a factor of two. Each PAW file was tested on a few small radicals or free ions, against all-electron X2C in PySCF in the same functional, with the coupling's operator by our own code. Each isotope below has VASP's error in a for the worst test with s-like spin, and for the worst with pure p or d spin, whose a comes from polarisation alone, where there was such a test. Those errors are percentages of the all-electron HSE06 value, and a positive one lies on the side away from zero. With p or d spin, much of r²SCAN's and PBEsol's difference from HSE06 in a is this error in the core's treatment, so b and the atoms' spins compare the functionals more fairly. The field gradients weren't tested in that way. Quadrupole couplings of B, Zn, Ga, Ge and In may be somewhat off. Searching 61 defects again, with three times the random moves, found a lower state at 7 of their 183 stable charges (4%).", "definitions": "Couplings are for H = S·A·I, with the state's whole spin S, and include the sign of the isotope's magnetic moment. The isotropic part a is the contact term. The axial part b is half of the dipolar principal value of largest size, so an axial tensor has a + 2b along its axis and a − b across it. At g = 2, 28.0 MHz splits a line by 1 mT. Vzz is the electric field gradient's principal value of largest size, and η is |Vxx − Vyy|/|Vzz|. In the methods other than HSE06, b and Vzz are from the principal values whose axes lie nearest to HSE06's. An atom's spin is the net spin, in electrons, of all the space that is nearer to it than to any other atom, so a vacancy's is shared among its neighbours. The parts by angular momentum are those within its PAW sphere, which misses much of a diffuse orbital and can take in some of a neighbour's. Places are in Å from the defect's middle. They and the axes are in the Cartesian frame of the primitive cell below. A small v is a vacancy.", "structure_in_HSE06": {"in_words": "One N lies on a 4-fold site of O, with 1 Si at 1.76 Å, 1 Ga at 1.99 Å and 1 Zn at 2.04 Å. One Si lies on a 5-fold site of Ga, with 3 O at 1.64 to 1.69 Å and 1 N at 1.76 Å. Those two atoms are 1.76 Å apart.", "atoms_as_element_x_y_z_spin": ["N -0.01 0.86 0.16 0.83", "Si 0.01 -0.86 -0.16 0.00", "O -1.39 -1.66 0.16 0.00", "O 1.41 -1.70 0.18 0.00", "O 0.04 -0.78 -1.85 0.04", "Ga -1.63 2.00 0.06 -0.01", "Zn 1.67 2.02 0.01 0.00", "O -0.03 -0.78 2.27 0.06", "Zn 0.07 1.11 2.74 0.01", "O -1.60 1.99 2.21 0.02", "O -1.61 2.04 -1.89 0.02", "O 1.65 2.05 -1.99 0.02"]}, "spin_on_all_atoms_by_element": {"HSE06": {"Ga": -0.01, "In": 0.0, "N": 0.83, "O": 0.17, "Si": 0.0, "Zn": 0.01}, "DD-PBE0": {"Ga": -0.01, "In": 0.0, "N": 0.83, "O": 0.17, "Si": 0.0, "Zn": 0.01}, "r²SCAN": {"Ga": -0.01, "In": 0.0, "N": 0.79, "O": 0.2, "Si": -0.01, "Zn": 0.02}, "PBEsol": {"Ga": 0.0, "In": 0.0, "N": 0.7, "O": 0.27, "Si": 0.0, "Zn": 0.04}}, "isotopes": {"¹⁴N": {"I": "1", "γ/2π_MHz/T": 3.078, "Q_barn": 0.02044, "natural_abundance_percent": 99.632, "tests_on_radicals": {"with s-like spin": {"all_electron_a_in_HSE06_MHz": 127, "VASP's_error_percent": {"HSE06": 2, "r²SCAN": 13, "PBEsol": 5}}, "with pure p spin": {"all_electron_a_in_HSE06_MHz": 26.2, "VASP's_error_percent": {"HSE06": 6, "r²SCAN": 67, "PBEsol": 22}}, "VASP's_error_in_b_in_HSE06_percent": 3}}, "²⁹Si": {"I": "1/2", "γ/2π_MHz/T": -8.465, "natural_abundance_percent": 4.6832, "tests_on_radicals": {"with s-like spin": {"all_electron_a_in_HSE06_MHz": -416, "VASP's_error_percent": {"HSE06": 1, "r²SCAN": -5, "PBEsol": 2}}, "with pure p spin": {"all_electron_a_in_HSE06_MHz": -145, "VASP's_error_percent": {"HSE06": 3, "r²SCAN": -15, "PBEsol": 8}}, "VASP's_error_in_b_in_HSE06_percent": -1}}, "⁶⁹Ga": {"I": "3/2", "γ/2π_MHz/T": 10.248, "Q_barn": 0.171, "natural_abundance_percent": 60.108, "tests_on_radicals": {"with s-like spin": {"all_electron_a_in_HSE06_MHz": 1783, "VASP's_error_percent": {"HSE06": -1, "r²SCAN": -3, "PBEsol": 0}}, "with pure p spin": {"all_electron_a_in_HSE06_MHz": -310, "VASP's_error_percent": {"HSE06": 22, "r²SCAN": 31, "PBEsol": 5}}, "VASP's_error_in_b_in_HSE06_percent": -2}}, "¹⁷O": {"I": "5/2", "γ/2π_MHz/T": -5.774, "Q_barn": -0.0256, "natural_abundance_percent": 0.038, "tests_on_radicals": {"with s-like spin": {"all_electron_a_in_HSE06_MHz": -275, "VASP's_error_percent": {"HSE06": 3, "r²SCAN": 15, "PBEsol": 6}}, "with pure p spin": {"all_electron_a_in_HSE06_MHz": -58.8, "VASP's_error_percent": {"HSE06": 5, "r²SCAN": 69, "PBEsol": 19}}, "VASP's_error_in_b_in_HSE06_percent": 2}}, "⁶⁷Zn": {"I": "5/2", "γ/2π_MHz/T": 2.669, "Q_barn": 0.122, "natural_abundance_percent": 4.1, "tests_on_radicals": {"with s-like spin": {"all_electron_a_in_HSE06_MHz": 577, "VASP's_error_percent": {"HSE06": -2, "r²SCAN": -1, "PBEsol": 0}}, "VASP's_error_in_b_in_HSE06_percent": 3}}, "¹¹⁵In": {"I": "9/2", "γ/2π_MHz/T": 9.386, "Q_barn": 0.77, "natural_abundance_percent": 95.71, "tests_on_radicals": {"with s-like spin": {"all_electron_a_in_HSE06_MHz": 3007, "VASP's_error_percent": {"HSE06": -3, "r²SCAN": 0, "PBEsol": 1}}, "with pure p spin": {"all_electron_a_in_HSE06_MHz": -489, "VASP's_error_percent": {"HSE06": -3, "r²SCAN": 2, "PBEsol": -2}}, "VASP's_error_in_b_in_HSE06_percent": 0}}}, "about_the_shells": "No symmetry was imposed on the runs. The approximate point group has those of the crystal's operations that keep the nearby atoms within 0.07 Å (0.2 Å in a flexible network, if its bonds match), and the main spins and their couplings within 15%, in HSE06 or on a mesh if one was run. Spins and tensors are averaged over it, since the supercell and its k-point often have less symmetry than the defect. Where they split like nuclei by more than that, the group found is too low. A shell is the nuclei of one element that lie about as far from the defect's middle and whose principal values match within about 5% of the largest, by symmetry or by chance. Its values are their mean, and its place, neighbours and axis are those of one of them. Only the defect's own atoms, those with the most spin and the most strongly coupled are given, and none that lies nearly as close to the defect's image in the next cell. The values are for one frozen structure, whose spin can be gathered on fewer atoms than ESR finds. A real centre that hops or tunnels between like distortions shows their average, and one on another of the host's sites may differ.", "approximate_point_group": "C1", "shells": [{"nucleus": "¹⁴N", "count": 1, "role": "the defect's own and the one with the most spin in HSE06", "place_Å": "-0.01 0.86 0.16", "neighbours": "1 Si at 1.76 Å, 1 Ga at 1.99 Å and 1 Zn at 2.04 Å", "spin_on_each_atom": {"HSE06": 0.826, "DD-PBE0": 0.827, "r²SCAN": 0.794, "PBEsol": 0.7}, "spin_in_its_sphere_in_HSE06": {"s": 0.023, "p": 0.544}, "isotropic_a_MHz": {"HSE06": 33.3, "DD-PBE0": 32.9, "r²SCAN": 58.6, "PBEsol": 24.3}, "core's_part_of_a_in_HSE06_MHz": -39.7, "axial_b_MHz": {"HSE06": 39.1, "DD-PBE0": 39.2, "r²SCAN": 38.3, "PBEsol": 33.2}, "principal_values_in_HSE06_MHz": [112, -6.26, -5.45], "axis_of_b_in_HSE06": "-0.06 -0.11 0.99", "quadrupole_coupling_eQVzz/h_MHz": {"HSE06": 4.3, "DD-PBE0": 4.3, "r²SCAN": 3.98, "PBEsol": 3.32}, "η_in_HSE06": 0.36}, {"nucleus": "²⁹Si", "count": 1, "role": "the defect's own", "place_Å": "0.01 -0.86 -0.16", "from_the_nearest_atom_with_the_most_spin_Å": 1.76, "neighbours": "3 O at 1.64 to 1.69 Å and 1 N at 1.76 Å", "spin_on_each_atom": {"HSE06": -0.004, "DD-PBE0": -0.004, "r²SCAN": -0.007, "PBEsol": -0.003}, "spin_in_its_sphere_in_HSE06": {"s": -0.004, "p": -0.008, "d": 0.003}, "isotropic_a_MHz": {"HSE06": 35.2, "DD-PBE0": 35.1, "r²SCAN": 35.2, "PBEsol": 29.4}, "axial_b_MHz": {"HSE06": -0.53, "DD-PBE0": -0.53, "r²SCAN": -0.38, "PBEsol": -0.51}, "principal_values_in_HSE06_MHz": [35.9, 35.5, 34.1], "axis_of_b_in_HSE06": "-0.04 0.91 -0.41"}, {"nucleus": "⁶⁹Ga", "count": 1, "place_Å": "-1.63 2.00 0.06", "from_the_nearest_atom_with_the_most_spin_Å": 1.99, "neighbours": "4 O at 1.86 to 2.15 Å and 1 N at 1.99 Å", "spin_on_each_atom": {"HSE06": -0.008, "DD-PBE0": -0.008, "r²SCAN": -0.009, "PBEsol": -0.006}, "spin_in_its_sphere_in_HSE06": {"s": -0.006, "p": -0.009, "d": 0.002}, "isotropic_a_MHz": {"HSE06": -101, "DD-PBE0": -100, "r²SCAN": -103, "PBEsol": -89.7}, "axial_b_MHz": {"HSE06": -1.58, "DD-PBE0": -1.58, "r²SCAN": -2.0, "PBEsol": -1.05}, "principal_values_in_HSE06_MHz": [-104, -100, -98.5], "axis_of_b_in_HSE06": "0.86 -0.46 0.24", "quadrupole_coupling_eQVzz/h_MHz": {"HSE06": 12.5, "DD-PBE0": 12.6, "r²SCAN": 12.3, "PBEsol": 11.8}, "η_in_HSE06": 0.22}, {"nucleus": "¹⁷O", "count": 1, "place_Å": "-0.03 -0.78 2.27", "from_the_nearest_atom_with_the_most_spin_Å": 2.67, "neighbours": "1 Ga at 1.85 Å and 2 Zn at 1.95 to 1.96 Å", "spin_on_each_atom": {"HSE06": 0.062, "DD-PBE0": 0.061, "r²SCAN": 0.068, "PBEsol": 0.082}, "spin_in_its_sphere_in_HSE06": {"s": 0.004, "p": 0.054}, "isotropic_a_MHz": {"HSE06": -30.6, "DD-PBE0": -30.6, "r²SCAN": -32.5, "PBEsol": -26.1}, "core's_part_of_a_in_HSE06_MHz": 8.7, "axial_b_MHz": {"HSE06": -10.8, "DD-PBE0": -10.8, "r²SCAN": -11.8, "PBEsol": -13.3}, "principal_values_in_HSE06_MHz": [-52.2, -19.9, -19.8], "axis_of_b_in_HSE06": "-0.03 0.71 -0.70", "quadrupole_coupling_eQVzz/h_MHz": {"HSE06": 3.4, "DD-PBE0": 3.41, "r²SCAN": 3.4, "PBEsol": 3.4}, "η_in_HSE06": 0.87}, {"nucleus": "¹⁷O", "count": 1, "place_Å": "0.04 -0.78 -1.85", "from_the_nearest_atom_with_the_most_spin_Å": 2.6, "neighbours": "1 Si at 1.69 Å and 3 In at 2.27 to 2.32 Å", "spin_on_each_atom": {"HSE06": 0.039, "DD-PBE0": 0.039, "r²SCAN": 0.042, "PBEsol": 0.048}, "spin_in_its_sphere_in_HSE06": {"s": 0.001, "p": 0.034}, "isotropic_a_MHz": {"HSE06": -9.89, "DD-PBE0": -9.86, "r²SCAN": -10.9, "PBEsol": -6.26}, "core's_part_of_a_in_HSE06_MHz": 5.78, "axial_b_MHz": {"HSE06": -7.18, "DD-PBE0": -7.15, "r²SCAN": -7.75, "PBEsol": -8.16}, "principal_values_in_HSE06_MHz": [-24.2, -2.75, -2.68], "axis_of_b_in_HSE06": "0.01 0.85 0.53", "quadrupole_coupling_eQVzz/h_MHz": {"HSE06": -2.39, "DD-PBE0": -2.38, "r²SCAN": -2.21, "PBEsol": -2.1}, "η_in_HSE06": 0.3}, {"nucleus": "⁶⁷Zn", "count": 1, "place_Å": "1.67 2.02 0.01", "from_the_nearest_atom_with_the_most_spin_Å": 2.04, "neighbours": "3 O at 1.97 to 2.00 Å and 1 N at 2.04 Å", "spin_on_each_atom": {"HSE06": 0.002, "DD-PBE0": 0.002, "r²SCAN": 0.004, "PBEsol": 0.01}, "spin_in_its_sphere_in_HSE06": {"s": -0.005, "p": -0.005, "d": 0.01}, "isotropic_a_MHz": {"HSE06": -20.1, "DD-PBE0": -20.1, "r²SCAN": -22.0, "PBEsol": -18.9}, "axial_b_MHz": {"HSE06": -1.07, "DD-PBE0": -1.07, "r²SCAN": -1.43, "PBEsol": -1.89}, "principal_values_in_HSE06_MHz": [-22.3, -19.5, -18.6], "axis_of_b_in_HSE06": "-0.55 0.83 0.07", "quadrupole_coupling_eQVzz/h_MHz": {"HSE06": -6.1, "DD-PBE0": -6.1, "r²SCAN": -6.0, "PBEsol": -6.33}, "η_in_HSE06": 0.74}, {"nucleus": "⁶⁷Zn", "count": 1, "place_Å": "0.07 1.11 2.74", "from_the_nearest_atom_with_the_most_spin_Å": 2.59, "neighbours": "4 O at 1.94 to 1.98 Å", "spin_on_each_atom": {"HSE06": 0.01, "DD-PBE0": 0.01, "r²SCAN": 0.013, "PBEsol": 0.019}, "spin_in_its_sphere_in_HSE06": {"s": -0.003, "p": -0.003, "d": 0.012}, "isotropic_a_MHz": {"HSE06": -14.1, "DD-PBE0": -14.1, "r²SCAN": -15.8, "PBEsol": -11.0}, "axial_b_MHz": {"HSE06": 1.54, "DD-PBE0": 1.54, "r²SCAN": 1.97, "PBEsol": 2.46}, "principal_values_in_HSE06_MHz": [-15.9, -15.4, -11.0], "axis_of_b_in_HSE06": "-0.06 -0.06 1.00", "quadrupole_coupling_eQVzz/h_MHz": {"HSE06": -5.45, "DD-PBE0": -5.46, "r²SCAN": -5.39, "PBEsol": -5.38}, "η_in_HSE06": 0.71}, {"nucleus": "¹¹⁵In", "count": 1, "place_Å": "0.03 1.14 -3.08", "from_the_nearest_atom_with_the_most_spin_Å": 3.26, "neighbours": "6 O at 2.13 to 2.28 Å", "spin_on_each_atom": {"HSE06": -0.002, "DD-PBE0": -0.001, "r²SCAN": -0.002, "PBEsol": -0.001}, "spin_in_its_sphere_in_HSE06": {"s": -0.001, "p": -0.001}, "isotropic_a_MHz": {"HSE06": -13.6, "DD-PBE0": -13.3, "r²SCAN": -10.8, "PBEsol": -8.54}, "axial_b_MHz": {"HSE06": -0.3, "DD-PBE0": -0.3, "r²SCAN": -0.3, "PBEsol": -0.02}, "principal_values_in_HSE06_MHz": [-14.2, -13.5, -13.2], "axis_of_b_in_HSE06": "-0.13 -0.33 0.94", "quadrupole_coupling_eQVzz/h_MHz": {"HSE06": 170, "DD-PBE0": 169, "r²SCAN": 162, "PBEsol": 164}, "η_in_HSE06": 0.93}], "agreement_between_methods": {"about": "Each is against HSE06. The overlap is 1 − Σ|s − s′|/Σ(|s| + |s′|) over all atoms, and is 1 where their spins are the same. The counts and the mean are over the shells above that have a principal value of 5 MHz or more in HSE06, and the mean is of the changes' sizes, in the principal value whose axis lies nearest to that of HSE06's largest. DD-PBE0 has nearly HSE06's share of exact exchange in this host, so their agreement is little test.", "DD-PBE0": {"overlap_of_the_atoms'_spins": 1.0, "shells_with_the_same_sign_of_a": "8 of 8", "same_strongest_shell": true, "mean_change_in_the_largest_principal_value_percent": 1}, "r²SCAN": {"overlap_of_the_atoms'_spins": 0.96, "shells_with_the_same_sign_of_a": "8 of 8", "same_strongest_shell": true, "mean_change_in_the_largest_principal_value_percent": 11}, "PBEsol": {"overlap_of_the_atoms'_spins": 0.88, "shells_with_the_same_sign_of_a": "8 of 8", "same_strongest_shell": false, "mean_change_in_the_largest_principal_value_percent": 13}}, "host_crystal": {"space_group": "P2/m", "primitive_cell_Å": ["6.6346 0.0248 0.0275", "-1.6479 2.8543 0.0000", "1.6985 0.9806 8.6074"], "supercell_matrix": [[-2, -3, 1], [0, 3, -1], [-1, -3, -1]], "nearest_image_Å": 13.2}, "run_times": ["a rough start in PBEsol or PBEsol+U, an HSE06 relaxation, and the couplings in HSE06 and then in the three other methods, in VASP (168 atoms): 6,186 s on 32 vCPUs (Intel Xeon)."]}